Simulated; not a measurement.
{"formula": "ZnNiCr4S8", "space_group": "F-43m", "property": "lattice thermal conductivity", "of": {"temperature_K": 300}, "method": {"name": "harmonic phonons by finite displacements in r²SCAN", "program": "Our DFT code for the forces and phonopy 4.13 for the interpolation, with our own scripts for the force constants and sums", "known_error": "In our tests of r²SCAN, 11 of 136 crystals with a measured structure had an imaginary mode, and in 7 crystals whose lowest mode was at 20i to 73i cm⁻¹, VASP's lay within 9 cm⁻¹ of it."}, "notes": ["Its magnetic state has less symmetry than its space group, as has any distortion that comes with it, which can split modes, and where it makes two kinds of one named point, the softer is listed.", "The remaining notes are on the crystal's structure and ground state.", "r²SCAN's large moments can open a gap in a chalcogenide or pnictide of Fe, Co or Ni that is really a metal, as FeSe is, though a real gap may also be over twice as wide.", "r²SCAN can choose the wrong magnetic order, or give one to a crystal that really has none."], "caution": "The crystal's structure or ground state is in some doubt; see the notes after the results.", "values": {"conductivity_W_per_m_K": null}, "structure": {"cell": {"a": 9.935}, "sites": [["Zn", "4a", 0, 0, 0], ["Ni", "4c", 0.25, 0.25, 0.25], ["Cr", "16e", 0.6243, 0.6243, 0.6243], ["S", "16e", 0.3824, 0.3824, 0.3824], ["S", "16e", 0.8654, 0.8654, 0.8654]], "relaxed_in": "r²SCAN", "starting_structure": "a calculated one, made by putting other elements into a structure from the Materials Project or the Crystallography Open Database and relaxing it with the learned potential PET-OMat"}, "ground_state": {"method": "r²SCAN", "program": "our DFT code", "energy_above_hull_meV_per_atom": 3, "magnetic_order": "ferrimagnetic"}, "notes_on_the_results": {"notes": ["No conductivity was calculated, since the Boltzmann equation needs every phonon to be real.", "There are imaginary modes at 3 of the 4 wavevectors that were calculated. The lowest calculated mode is 60i cm⁻¹ at L. It has 56% of its kinetic energy on S, 25% on Cr and 17% on Ni, and moves the atoms mostly across the wavevector. S moves furthest. So the crystal would distort at 0 K, unless zero-point motion prevents it. Heat can make such a structure stable, which harmonic phonons can't show.", "The remaining notes are on the crystal's structure and ground state.", "A distortion to a lower symmetry strains the crystal by up to 1.3% and shifts atoms by up to 0.05 Å, which is averaged out in the structure that is given."]}, "run_times": {"this_property": ["Our DFT code, r²SCAN single point, 84 runs (spin-polarised): from 20 s (14 atoms, 6×6×6 k-mesh) to 5.5 min (28 atoms, 108 k-points) on 16 vCPUs, summing to 2.6 h.", "Our DFT code, PBEsol+U single point, 3 runs (spin-polarised): from 23 s to 33 s (both of those: 28 atoms, 25 k-points) on 4 vCPUs (AMD EPYC), summing to 85 s.", "Our DFT code, PBEsol+U single point, 2 runs (28 atoms, spin-polarised): 24 s (108 k-points) and 29 s (128 k-points) on 16 vCPUs (AMD EPYC).", "Our DFT code, PBEsol+U search for the lowest filling of the orbitals (28 atoms, 16 k-points, spin-polarised, light settings): 2.6 min on 4 vCPUs (AMD EPYC).", "Our DFT code, PBEsol+U relaxation (28 atoms, 49 k-points, spin-polarised, 5 steps): 30 s on 16 vCPUs (AMD EPYC).", "Our DFT code, PBEsol+U single point with band energies (14 atoms, 196 k-points, bands at 66 k-points, spin-polarised): 26 s on 16 vCPUs (AMD EPYC).", "Our DFT code, PBEsol+U single point with band energies (14 atoms, 196 k-points, bands at 19 k-points, spin-polarised): 32 s on 4 vCPUs (AMD EPYC).", "Our DFT code, PBEsol+U DFPT permittivity and Born charges with their ground state (14 atoms, 98 k-points, 128-point k-mesh for the field's response in a reduced basis, spin-polarised): 3.8 min on 16 vCPUs (AMD EPYC).", "phonopy, phonon spectrum and thermal properties from given force constants (14 atoms): 6 s on 4 vCPUs (AMD EPYC).", "phonopy, phonon density of states from given force constants (14 atoms): 3 s on 4 vCPUs (AMD EPYC).", "Together these used 43 vCPU-hours."]}}